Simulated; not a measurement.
{"what": "the Nb 3d and O 1s XPS lines at a defect", "defect": "Nb in place of Si", "place": "2.5 Å from the electrode's outer plane at interface 1", "stack": "amorphous SiO₂ between Ru(0001) electrodes with 1.1 more O per nm²", "series": ["XPS lines: Impurities in place of the oxide's cation at interface 1, in a stack of amorphous SiO₂ between Ru(0001) electrodes with 1.1 more O per nm², by the element"], "model": "The clean cell has 185 atoms and an area of 95 Å², with sides of 9.8 and 9.8 Å. It repeats the electrode and the oxide with no vacuum, so it's a shorted capacitor with two interfaces, whose outer planes of metal are 21.1 Å apart. The electrode is 5 atomic planes of hcp Ru(0001). It has r²SCAN's lattice. The oxide has 1 O atom beyond its formula for each interface. The learned potential PET-MAD melted the oxide and cooled it over 19 ps to its bulk's density, with springs that kept the electrode whole, the silica fully bonded and the layers from mixing. r²SCAN took the lowest of 2 such stacks, tried 14 local disturbances on it (none of the last round lowered it by over 0.06 eV), and relaxed its atoms and period. A later switch of two bonds lowered it by 0.7 eV, and is included. It is one model, and a real interface has many structures. A barrier comes from a straight line through the oxide's inner potentials, extended towards the metal, though in a glass they can bend. ", "method": "XPS binding energies by ΔSCF in VASP 6.6.1, with plane waves to 420 eV and PAW potentials, in the meta-GGA r²SCAN, the meta-GGA LAK and the GGA PBEsol, each self-consistent. A binding energy is the total energy with one core electron taken from one atom, less the ground state's, with the atoms held. The valence electrons relax about the hole. The hole is spherical and has no spin, and the other core electrons are frozen, so there are no multiplets, spin–orbit splittings, satellites or widths. The structures were relaxed beforehand in our DFT code's r²SCAN. The runs have the one k-point (¼, ¼, 0), 0.2 eV of Gaussian smearing and no spin. The electron goes to the Fermi level, so the cell stays neutral. The hole's periodic images are removed by this study's own model of a Gaussian charge between grounded plates, with the oxide's calculated optical permittivity. The metal's electrons screen the hole, partly on its own atom, whose gain is counted in the bands within about 1 eV of the Fermi level. Holes are made only in the metal and within about 5.5 Å of it, since in so small a cell a further one and its images can pull the oxide's conduction band down to the Fermi level. The defect has the lowest form that a search found near its site, from starts that were built by rule or proposed by learned potentials. It's named as it was built, and its bonds show what it became. Only a few of the added and near atoms have a hole. Most near ones were picked for a bond to an added atom or for the largest change of their potential in our DFT code, so they aren't typical. The Fermi level sets its charge. Its own images are removed by that model too, with the static permittivity and a charge that is fitted to the far atoms' levels. The PAW files are Nb_sv, O, Ru_sv and Si_GW. Where mixing didn't settle, a run went on by direct minimisation, and any error from FEXCP is that first try's.", "known_errors": "Against measurements, this study's HSE06 values (r²SCAN's at metals) were off on average by 0.32 eV (28.4%) in 55 shifts of atoms at interfaces or defects (with the right sign in 50 of the 51 of 0.3 eV or more), 0.33 eV (12.1%) in 16 shifts between layers (with the right sign in 16 of the 16 of 0.3 eV or more) and 0.42 eV (42% of a typical shift of 1 eV) in 38 lines counted from another element's or from a metal's Fermi level. Our marks are 25% with nine right signs in ten for each of the first two groups, and 0.5 eV for the third. By those, the first misses. Without GeO₂'s values, whose miss led us to change Ge's PAW file, the first group was 0.29 eV (26.6%) off, and the first misses. 49 more measured values have no calculated one. A measured peak's assignment to a bonding is itself often inferred, and some were measured on another shell, as Ga's and Ge's 3d. Of the shifts in the first two groups, O's 12 were 0.50 eV (32.1%) off. As a test of the frozen core, HSE06's shifts between gas molecules were set against all-electron ΔSCF in PySCF: Nb 3d wasn't tested; O 1s was, on average over 15 shifts, 0.02 eV (1%) off. The oxide's binding energies include this model's interface dipole, and are probably too high: against 18 measurements, such stacks' barriers for electrons in our DFT code's HSE06 were 0.8 eV off on average (25%) with oxidised interfaces and 1.3 eV (42%) with stoichiometric ones, mostly too low. In r²SCAN, in two stacks on Ru, a 4 × 4 mesh of k-points lowered the metal's line by 0.12 to 0.13 eV, which can be most of a metal atom's shift, and six of the oxide's by up to 0.06 eV (6% of a shift of 1 eV). In four stacks, twice the area moved eight of the oxide's lines by −0.07 to +0.12 eV. It raised most those whose hole draws part of an electron into the oxide, as happens where the barrier is low. ", "notes": ["A hole within 3.5 Å of the metal can take much of an electron from it. Its value is then that of this well-screened state, which lies up to about 1 eV under the poorly screened one, may hold only part of the line's intensity, and doesn't count in a mean line. That is so in r²SCAN, LAK and PBEsol for Nb186 with the defect."], "conventions": "A shift is positive where the binding energy is higher, and counts from a layer's mean line in the clean stack: O 1s from that of the amorphous SiO₂. A mean line is that of the layer's regular inner atoms, with their mean initial state and the mean screening of up to three of them. In the oxide they are those 3 to 5.5 Å from the metal, which screens them more than it would a thick film, and so unevenly that this zero is uncertain by a few tenths of an eV. A shift's initial-state part is that of the core's Kohn–Sham level in the ground state, and its final-state part is the rest, which comes from how the hole is screened. Each binding energy is calculated as a difference from the same line in a gas, and put on an absolute scale by the measured O 1s at 539.9 eV in H₂O (as given in Huang, J. Chem. Theory Comput., 20, 7990, 2024). A shift uses no measured value. Bader charges are our DFT code's, in r²SCAN, without the hole. Atoms keep their numbers in the clean stack. A depth counts from the plane that divides two layers, which an interface's own atoms can lie on either side of. Added atoms follow the last. A change is an atom's binding energy with the defect, less its own in the clean stack. Places in Å count from the defect's centre, with z across the layers.", "mean_lines_of_the_clean_stack": [{"line": "O 1s", "layer": "amorphous SiO₂", "inner_atoms": 19, "of_which_a_hole_counts_in_the_mean": 3, "shift_eV": "the zero", "standard_deviation_of_their_initial_state_shifts_in_PBEsol_eV": 0.19, "part of the line that is screening by the other layers, in the continuum model, eV": -0.68}], "the_same_atoms_in_the_clean_stack": [{"atom": "O181", "place": "2.0 Å into the amorphous SiO₂ from the electrode's outer plane at interface 1", "bonds_angstrom": {"Si127": 1.608, "Ru71": 1.988}, "bond_angles_degrees": [121], "bader_charge": -1.39, "parts_of_PBEsol's_shift_eV": {"initial_state": -0.6, "final_state": -1.86}, "O 1s binding energy from the Fermi level, eV": {"r²SCAN": 529.56, "LAK": 529.53, "PBEsol": 529.77}, "its_gain_of_electrons_with_the_hole_in_r²SCAN": -0.03}, {"atom": "O165", "place": "1.7 Å into the amorphous SiO₂ from the electrode's outer plane at interface 1", "bonds_angstrom": {"Si127": 1.649, "Ru70": 2.103, "Ru74": 2.234}, "bond_angles_degrees": [75, 111, 113], "bader_charge": -1.38, "O 1s shift, eV": {"LAK": -2.0}, "parts_of_PBEsol's_shift_eV": {"initial_state": 0.39, "final_state": -1.97}, "O 1s binding energy from the Fermi level, eV": {"r²SCAN": 530.42, "LAK": 530.36, "PBEsol": 530.65}, "its_gain_of_electrons_with_the_hole_in_r²SCAN": -0.01}], "with_the_defect": [{"place": "2.5 Å into the amorphous SiO₂ from the electrode's outer plane at interface 1", "new_bonds_angstrom": {"Ru73–O165": 2.2, "O139–Nb186": 1.91, "O165–Nb186": 1.98, "O181–Nb186": 1.8, "O184–Nb186": 1.91}, "atoms_with_a_hole": [{"atom": "Nb186", "which": "added", "place": "2.5 Å into the amorphous SiO₂ from the electrode's outer plane at interface 1", "bonds_angstrom": {"O181": 1.804, "O139": 1.908, "O184": 1.914, "O165": 1.977}, "bader_charge": 2.57, "Nb 3d binding energy from the Fermi level, less that of gaseous NbF₅ from the vacuum, eV": {"r²SCAN": -11.78, "LAK": -11.78, "PBEsol": -11.46}, "its_gain_of_electrons_with_the_hole_in_r²SCAN": 0.47}, {"atom": "O181", "which": "bonded to the added Nb", "place": "2.1 Å into the amorphous SiO₂ from the electrode's outer plane at interface 1", "bonds_angstrom": {"Nb186": 1.804, "Ru71": 2.05}, "bond_angles_degrees": [98], "bader_charge": -1.01, "parts_of_PBEsol's_shift_eV": {"initial_state": 0.31, "final_state": -2.33}, "O 1s binding energy from the Fermi level, eV": {"r²SCAN": 530.02, "LAK": 530.0, "PBEsol": 530.22}, "its_gain_of_electrons_with_the_hole_in_r²SCAN": -0.01, "change_eV": {"r²SCAN": 0.46, "LAK": 0.46, "PBEsol": 0.45}, "parts_of_PBEsol's_change_eV": {"initial_state": 0.91, "final_state": -0.46}}, {"atom": "O165", "which": "bonded to the added Nb", "place": "1.5 Å outside the electrode's outer plane at interface 1", "bonds_angstrom": {"Nb186": 1.977, "Ru74": 2.137, "Ru70": 2.143, "Ru73": 2.201}, "bader_charge": -1.09, "parts_of_PBEsol's_shift_eV": {"initial_state": 1.12, "final_state": -2.62}, "O 1s binding energy from the Fermi level, eV": {"r²SCAN": 530.43, "LAK": 530.27, "PBEsol": 530.73}, "change_eV": {"r²SCAN": 0.0, "LAK": -0.08, "PBEsol": 0.08}, "parts_of_PBEsol's_change_eV": {"initial_state": 0.74, "final_state": -0.66}}], "near_atoms_angstrom": {"Nb186": [0.0, 0.0, 0.0], "O181": [-0.02, -1.75, -0.43], "O139": [1.63, 0.38, 0.91], "O184": [-1.43, 0.13, 1.26], "O165": [-0.81, 1.49, -1.01], "Ru70": [0.69, 1.12, -2.49], "Ru71": [-0.08, -1.56, -2.47], "Ru74": [-1.96, 0.51, -2.52], "Si122": [2.35, 0.25, 2.35], "Si104": [-2.55, 0.82, 2.19], "O86": [1.13, 0.15, 3.42], "Ru67": [2.58, -0.83, -2.52], "O113": [-2.71, 2.39, 1.76], "Ru73": [-1.21, 3.05, -2.51], "O88": [3.4, -1.0, 2.34], "O94": [-2.03, 0.72, 3.71], "Ru75": [-2.74, -2.16, -2.52]}, "PBEsol's initial-state changes of the near atoms' lines, with no hole, eV": {"O181 1s": 0.91, "O139 1s": 0.29, "O184 1s": 0.18, "O165 1s": 0.74, "Ru70 3d": -0.13, "Ru71 3d": -0.13, "Ru74 3d": -0.02, "Si122 2p": 0.02, "Si104 2p": -0.03, "O86 1s": 0.14, "Ru67 3d": -0.02, "O113 1s": 0.08, "Ru73 3d": 0.05, "O88 1s": 0.05, "O94 1s": 0.12, "Ru75 3d": -0.04}}], "agreement_of_the_functionals_on_the_changes": {"margin": 0.1, "all methods": {"on_each_atom's_sign": {"agree": 1, "disagree": 0, "too_close_to_tell": 1}, "on_each_pair's_order": {"agree": 1, "disagree": 0}}, "LAK against r²SCAN": {"on_each_atom's_sign": {"agree": 1, "disagree": 0, "too_close_to_tell": 1}, "on_each_pair's_order": {"agree": 1, "disagree": 0}, "mean_difference": -0.04, "mean_absolute_difference_as_percent_of_the_mean_size": 17.4, "mean_absolute_difference_in_changes_between_atoms_as_percent_of_their_mean_size": 17.4}, "PBEsol against r²SCAN": {"on_each_atom's_sign": {"agree": 1, "disagree": 0, "too_close_to_tell": 1}, "on_each_pair's_order": {"agree": 1, "disagree": 0}, "mean_difference": 0.035, "mean_absolute_difference_as_percent_of_the_mean_size": 19.6, "mean_absolute_difference_in_changes_between_atoms_as_percent_of_their_mean_size": 19.6}}, "median minutes for one hole on 32 CPUs, with each functional starting from the last one's orbitals": {"PBEsol": 10.9, "r²SCAN": 5.8, "LAK": 12.1}, "run_times": ["single points of the ground state in VASP, in PBEsol, then r²SCAN, then LAK, 2 runs (185 atoms): 1,823 to 3,720 s each on 32 vCPUs (AMD EPYC, Intel Xeon).", "single points with a core hole in VASP, in PBEsol, then r²SCAN, then LAK, 8 runs (185 atoms): 1,368 to 2,165 s each on 32 vCPUs (AMD EPYC, Intel Xeon)."]}